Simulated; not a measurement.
{"formula": "Rb4CdF6", "space_group": "R-3c", "property": "orbital make-up of the electronic states", "method": {"name": "r²SCAN, with Löwdin's projections of the states", "program": "our DFT code", "known_error": "In our tests on 61 crystals, our DFT code and VASP agreed within 0.05 eV on a centre and 1 point on a share nine times in ten, but another choice of orbitals often changes a share by 10 to 60% of itself, and typically moves a centre by 0.1 eV, or by 0.3 for an early metal's d and 0.7 for a metal's p."}, "notes": ["Our DFT code projects the states on free atoms' orbitals, made orthogonal by Löwdin's method, and our own script averages over energy, so counts and shares are approximate.", "A shell's centre is the mean energy of the middle 80% of its filled states, over all its element's atoms, and its marks are the means around their 10% and 90% points. Its count includes its share of the bonds, so a formally empty shell has one too.", "What a shell has below the lowest energy that is counted, as in the 2s bands of N, O and F, is left out, so its count can be short.", "In our tests against measurement (in arXiv:1505.05245 and arXiv:2007.11150), r²SCAN put the d states of Zn and Cd 1.6 to 3.2 eV too high.", "Energies are from the valence-band top, and states are counted down to −12 eV, or −17 for Rb 4p and Cd 4d. A shell may have gaps between its marks, so its centre is a mean and needn't be a level. Weight in a distant band can pull a mark far out, and the centre too.", "The shares of the highest filled and the lowest empty state are means over any states that are degenerate with them. Those within 0.3 eV can differ, since a flatter band nearby can outweigh that state.", "These states are calculated without spin–orbit coupling, which would split Rb 4p.", "The remaining notes are on the crystal's structure and ground state.", "The gap of a halide in r²SCAN is typically 25 to 35% too narrow, by our tests."], "caution": "Some of these results are doubtful; see the notes after them.", "values": {"filled_shells": {"Rb 4p": {"electrons_per_atom": 6.0, "centre_eV": -7.65, "lower_mark_eV": -8.0, "upper_mark_eV": -7.4}, "Cd 4d": {"electrons_per_atom": 9.9, "centre_eV": -4.87, "lower_mark_eV": -5.1, "upper_mark_eV": -2.8}, "F 2p": {"electrons_per_atom": 5.8, "centre_eV": -1.03, "lower_mark_eV": -2.3, "upper_mark_eV": -0.4}}, "shares_within_0.3_eV_of_the_valence_band_top_percent": {"F 2p": 83, "Cd 4d": 15, "the rest": 2}, "shares_within_0.3_eV_of_the_conduction_band_bottom_percent": {"F 2p": 5, "the rest": 95}, "shares_of_the_highest_filled_state_percent": {"F 2p": 84, "Cd 4d": 15, "the rest": 1}, "shares_of_the_lowest_empty_state_percent": {"F 2p": 4, "the rest": 96}}, "structure": {"cell": {"a": 10.659, "c": 13.401}, "sites": [["Rb", "6a", 0, 0, 0.25], ["Rb", "18e", 0.3647, 0, 0.25], ["Cd", "6b", 0, 0, 0], ["F", "36f", 0.0236, 0.1819, 0.4025]], "relaxed_in": "r²SCAN", "starting_structure": "a calculated one from the Alexandria database"}, "ground_state": {"method": "r²SCAN", "program": "our DFT code", "energy_above_hull_meV_per_atom": 1, "magnetic_order": "none"}, "notes_on_the_results": {"notes": ["The highest energy at which Rb 4p holds most of the states is −7.36 eV, and the next band begins 2.25 eV above that.", "The rest of the states lies in shells that aren't named, such as most elements' outer s, or in no orbital, as between the atoms. At the conduction-band bottom it is so large that the named shells are a poor description. Most metals' empty p shells aren't projected on, so their neighbours' counts and shares take in part of that weight."]}, "run_times": {"this_property": ["Our DFT code, r²SCAN single point with density of states (22 atoms, 4×4×4 k-mesh, 8×8×8 k-mesh for the density of states): 47 s on 16 vCPUs (Intel Xeon)."]}}